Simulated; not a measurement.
{"formula": "ScZr3Ti2", "space_group": "P-62m", "property": "Bader charges", "method": {"name": "r²SCAN, with Bader's analysis of the density", "program": "our DFT code", "known_error": "In our tests on over 100 crystals, our DFT code's and VASP's mean charges of an element differed by 0.01 e in the median, and by about 0.3 e at most, in perchlorates, where our DFT code's match a calculation with all the electrons."}, "notes": ["A Bader charge is not an oxidation state: in a salt it's usually smaller, and in an alloy it also counts how the atoms share the space.", "Our own script averages the atoms' charges, and gives any maximum of the density on a bond between two like atoms of a non-metal or metalloid to those atoms.", "Electrons between the atoms, as in an electride, count as an atom's unless the density has a maximum there.", "The remaining notes are on the crystal's structure and ground state.", "r²SCAN can give a metal moments that are too large, or that the real one lacks, and can choose the wrong order."], "values": {"mean_charges_e": {"Sc": 1.17, "Zr": -0.31, "Ti": -0.12}, "mean_basin_volumes_Å3": {"Sc": 13.9, "Zr": 25.2, "Ti": 20.6}}, "structure": {"cell": {"a": 5.504, "c": 4.983}, "sites": [["Sc", "1a", 0, 0, 0], ["Zr", "3g", 0.3502, 0, 0.5], ["Ti", "2c", "1/3", "2/3", 0]], "relaxed_in": "r²SCAN", "starting_structure": "a calculated one from the Open Quantum Materials Database"}, "ground_state": {"method": "r²SCAN", "program": "our DFT code", "energy_above_hull_meV_per_atom": 68, "magnetic_order": "antiferromagnetic"}, "run_times": {"this_property": ["Our DFT code, r²SCAN single point with Bader charges (6 atoms, 810 k-points, spin-polarised): 2.4 min on 4 vCPUs (Intel Xeon)."]}}